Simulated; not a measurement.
{"material": "amorphous Sn₅₂Zn₄₈ oxide", "nominal_atomic_percent": {"O": 60.32, "Sn": 20.63, "Zn": 19.05}, "how_its_cells_were_made": "The learned potential PET-MAD-S 1.6 cooled 6 melts of about 100 atoms (starting temperature 3300 to 3800 K) at 72 to 220 K/ps, with its pressure corrected to DFT's, to 45% of their starting temperature, and then to 300 K in a few ps. VASP, in r²SCAN+rVV10 without spin, then relaxed each glass's atoms and volume at 0 K. Springs kept the hot anions from pairing. So fast a quench leaves more disorder than a real glass has, and the composition may really crystallise or unmix.", "cell": "Number 5 of 6. One cell's values scatter about the glass's.", "atoms_in_the_cell": {"O": 61, "Sn": 21, "Zn": 19}, "structure": {"method": "A learned potential's quench, last relaxed in r²SCAN+rVV10 by our DFT code.", "cubic_cell_side_angstrom": 10.781, "positions_angstrom": {"O": [[6.49, 3.2, 8.33], [1.84, 0.23, 2.48], [4.78, 3.46, 5.76], [7.99, 10.52, 1.75], [3.26, 7.56, 5.54], [5.01, 4.57, 0.73], [9.23, 5.05, 7.57], [4.08, 6.93, 1.94], [2.08, 3.93, 0.15], [9.82, 0.08, 4.07], [10.66, 1.34, 0.9], [1.23, 4.77, 7.65], [7.13, 4.19, 2.45], [8.42, 0.67, 9.89], [0.89, 1.72, 6.35], [0.76, 7.45, 7.5], [3.35, 6.31, 7.79], [2.04, 8.74, 1.14], [10.31, 9.26, 0.12], [7.55, 6.97, 2.12], [2.19, 6.72, 10.45], [7.62, 8.92, 10.45], [3.52, 1.51, 8.34], [1.53, 5.73, 2.44], [7.36, 4.88, 5.17], [9.59, 4.82, 2.99], [3.19, 1.16, 4.51], [4.0, 1.81, 1.29], [0.16, 6.31, 5.24], [6.71, 1.84, 0.63], [1.1, 9.81, 4.98], [8.7, 2.09, 2.79], [7.08, 9.54, 4.35], [4.33, 4.02, 3.17], [8.27, 10.43, 7.52], [3.51, 9.05, 9.28], [6.25, 6.04, 7.83], [5.6, 8.87, 7.2], [0.3, 10.11, 8.44], [9.29, 3.55, 0.23], [7.57, 1.94, 5.14], [5.36, 7.08, 10.32], [10.26, 8.09, 2.59], [0.65, 2.55, 8.87], [3.98, 3.97, 9.11], [1.22, 2.8, 3.51], [5.88, 0.29, 9.31], [10.02, 6.3, 0.35], [8.91, 2.57, 7.94], [5.65, 6.83, 4.81], [5.76, 1.28, 3.22], [2.72, 10.15, 7.13], [8.76, 7.96, 5.5], [2.3, 4.79, 5.03], [7.5, 5.41, 10.3], [4.16, 9.52, 3.84], [10.08, 3.65, 5.25], [2.09, 0.59, 10.16], [8.8, 7.82, 8.4], [5.74, 0.78, 6.82], [4.8, 9.81, 1.11]], "Sn": [[4.93, 7.07, 6.75], [0.58, 4.68, 3.93], [4.5, 10.42, 8.04], [1.55, 0.88, 8.12], [10.59, 3.31, 7.16], [8.73, 1.68, 0.86], [6.5, 10.51, 0.31], [9.25, 9.66, 9.17], [1.01, 10.49, 0.75], [7.32, 1.33, 8.08], [9.71, 6.87, 6.88], [0.73, 7.17, 1.28], [1.91, 6.25, 6.31], [8.37, 3.56, 4.12], [7.88, 0.45, 3.74], [2.39, 5.11, 9.27], [5.55, 2.99, 1.87], [0.94, 0.93, 4.31], [8.59, 5.29, 1.29], [3.89, 0.32, 2.7], [3.79, 8.12, 0.24]], "Zn": [[5.49, 4.85, 4.52], [4.18, 7.64, 3.69], [5.52, 1.73, 5.16], [10.32, 8.92, 4.34], [2.93, 9.62, 5.28], [7.34, 9.35, 6.26], [3.13, 3.11, 4.51], [3.22, 4.97, 1.72], [1.79, 8.76, 8.39], [4.57, 2.98, 7.56], [7.22, 4.51, 7.01], [5.86, 6.3, 1.33], [5.6, 4.95, 9.63], [7.16, 7.24, 9.38], [0.46, 2.97, 0.02], [8.49, 4.07, 9.24], [8.77, 8.59, 1.39], [3.29, 2.25, 10.31], [7.43, 7.52, 4.05]]}}, "density": {"method": "The volume that VASP's r²SCAN+rVV10 gave after the learned potential's quench.", "known_error": "It was 4% from the measured density (root mean square) in 45 oxide glasses and dense films.", "g_per_cm3": 6.24}, "thermal_conductivity": {"method": "Calculated by the harmonic theory of Allen and Feldman, in r²SCAN+rVV10 without spin, by our plane-wave PAW DFT code. That relaxed the cell's atoms again at its volume, to 0.003 eV/Å, and found its force constants by perturbation theory, at 500 eV and Γ. They were interpolated to 4×4×4 wavevectors, with the long-ranged forces of the Born charges. A mode's diffusivity sums its couplings to the others by the heat flux, and we gave that sum's delta function a Gaussian's standard deviation of 0.99 meV, which is four spacings of the lower half of the modes. The modes have Bose–Einstein statistics, and the structure is frozen at every temperature. Anharmonicity, the long free paths of sound waves, any electrons' heat and a film's interfaces are left out.", "known_error": "It usually reads low, and it failed its check on films. For about 55 bulk oxide glasses at room temperature, it gave a median 0.8 of the measured value, and 0.65 to 1.1 for eight in ten. About a quarter of those were measured as diffusivities, which we multiplied by our own heat capacities. For 19 oxide and nitride films the median was 0.8 too, but that range was 0.5 to 1.6, and it predicted the changes between one laboratory's films no better than assuming none. In–Zn and In–Ga–Zn oxides read 0.45 to 0.75, and no oxide of Hf or Zr could be checked. Other temperatures are nearly unchecked, and the cold values can be much lower still, as Si₃N₄'s was at 100 K.", "cautions": ["Some of these results are doubtful; see the notes after them."], "at_300_k_w_per_m_k": 0.838, "along_x_y_and_z_at_300_k_w_per_m_k": [0.892, 0.821, 0.803], "by_temperature_w_per_m_k": {"100 K": 0.466, "150 K": 0.618, "200 K": 0.72, "250 K": 0.79, "300 K": 0.838, "400 K": 0.897, "500 K": 0.93, "600 K": 0.949}, "notes_on_the_results": {"cautions": ["In this cell, the Bragg reflections are near or over our limit for a glass, so there may be some crystalline order."]}}, "dielectric_response": {"method": "Perturbation theory in r²SCAN+rVV10 by our DFT code, on a shifted 2×2×2 mesh, with the ions' part from the harmonic modes at Γ. One soft mode can dominate that part in a cell.", "known_error": "These weren't themselves checked against measurements. In 356 oxide cells both constants were a median 2% above those of a method in VASP, whose static constant erred by about 25% against measured oxides. That one was 1.6 to 1.8 times too high for five of nine films with much La or Zr, and only 0.4 to 0.6 of the four highest measured constants, those of Nb₂O₅, SrTa₂O₆, LaLuO₃ and a bismuth borate.", "electronic_dielectric_constant": 4.25, "static_dielectric_constant": 14.4, "mean_born_charges_e": {"O": -2.08, "Sn": 4.04, "Zn": 2.2}}, "notes_on_the_results": {"remarks": ["1 of the 6 melts showed Bragg peaks at first, and ended amorphous only when cooled again, faster."]}, "run_times": ["r²SCAN+rVV10 relaxation, perturbation theory with a field and Allen–Feldman sums in our DFT code (101 atoms): 705 s on 16 vCPUs (AMD EPYC)."]}